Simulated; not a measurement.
{"material": "amorphous Al₂SiO₅", "defect": "interstitial K", "method": "These results are calculated by density functional theory, in the hybrid HSE06 unless a key names another functional. The film is modelled by 6 periodic cells, with no surface, which were chosen from 8 for a low energy, a wide gap and few dangling bonds. First the learned potential PET-MAD-S 1.6 quenched them from the melt at about 70 K/ps, with springs to keep hot anions from pairing. r²SCAN then aged each by keeping whichever of over 100 local disturbances lowered it, and r²SCAN+rVV10 relaxed it to zero stress. Plain r²SCAN then relaxed its atoms once more. Each site is a random hollow of a cell. The film only relaxes about the defect, and isn't melted or annealed with it, so an impurity that was there during growth may be bonded otherwise. The search can move the defect by a bond or more, and to another place at each charge. Our plane-wave PAW DFT code relaxed each charge at fixed volume and spin, first in r²SCAN (500 eV) from distorted starts and from the neighbouring charges' structures, and then in HSE06 (450 eV) from the best of those, at the k-point (¼, ¼, ¼), with Γ too for the band edges. Spin–orbit coupling and zero-point motion are left out. Charged cells have Kumagai and Oba's correction, and vertical levels that of Gake et al., both in our own code, with the film's dielectric constants from perturbation theory in r²SCAN, at Γ in one to three of its cells.", "known_error": "In our tests, mostly on vacancies, H and main-group guests in oxides and nitrides, a site's thermodynamic level in HSE06 moved by 0.05 eV in VASP at the same structures (root mean square), by 0.2 in a cell four times as large, and by 0.2 with 60% more starts, which moved a mean of six sites by 0.1. Most hardly moved, and a few by 1 eV or more. Those starts moved HSE06's vertical levels by 0.4 eV, and formation energies in both HSE06 and r²SCAN by 0.2, apart from two sites in Si₃N₄. Where we compared them, HSE06's gaps of such cells lay from about 1.5 eV under measured ones (SiO₂ and AlN) to about 1 over (Nb₂O₅), so whether a level near an edge is in a real film's gap isn't settled.", "check_against_measurements": "In HSE06, eleven vertical levels in amorphous oxides were 0.9 eV from measured absorption, photoemission and detrapping energies (root mean square), which misses our bar of 0.6, though an absorption also has the attraction that these leave out. The error in a change was 1.2 eV, against 2.1 for predicting none. HSE06's thermodynamic levels in two silicate glasses failed against redox potentials in melts: under 80% of pairs were in order, and changes were worse than predicting none. A melt compensates each charge and these cells don't, and the errors follow the defect's charge, by about 1 eV for each unit.", "warnings": ["Some of these results are doubtful; see the notes after them."], "definitions": "A level is the Fermi level at which two relaxed charges are equal in energy, whatever barrier lies between them. A vertical level keeps the atoms of its first charge, and has no attraction between electron and hole. Each method's edges are its own highest filled and lowest empty levels of the same cell with nothing added. They can be tail states, and they and the film's own traps can lie on the miscoordinated atoms that a fast quench leaves. U is the level at which a charge gains an electron less that at which it loses one. It is given only at sites where every carrier is on or beside the defect, and the spin on the K changes in both steps with no bond between anions made or broken, so its mean needn't be the difference of the mean levels. A carrier counts as spread if under about half of it lies in a sphere of 15 atoms' volume. So small a cell can't hold a shallow, hydrogen-like state. A state with no unpaired electron is spin-restricted. Each method has its own state of each charge, which is the lowest that it found, except that one with a spread carrier has to be 0.7 eV lower to count, and one with a carrier trapped elsewhere 0.5 eV. Charges that weren't tried can be lower, as the film itself can trap further carriers. A bond is any contact within 0.45 Å of the covalent radii's sum that no third atom bridges at over 80°. Formation energies have the Fermi level at the method's own valence edge, and exchange atoms with bcc K. They leave out what the glass itself gained, where undoing the defect shows a gain. If the K held all the change, its formal valence would be the charge. An atom's spin or share is that in its Voronoi cell.", "charges_tried": ["+1", "0"], "site": "5 of 6", "place_angstrom": [6.64, 1.07, 10.33], "the_host_cells_atoms_by_number_of_bonds_in_r2scan": {"Al": {"4": 16, "5": 10, "6": 2}, "O": {"2": 27, "3": 42, "4": 1}, "Si": {"4": 12, "5": 2}}, "structure_before_relaxing_made_from_the_r2scan_host": {"lattice_angstrom": [[11.009, -0.311, -0.228], [-0.307, 11.011, 0.206], [-0.23, 0.211, 10.823]], "positions_angstrom": {"Al1": [6.0, 6.7, 10.81], "Al2": [8.06, 6.81, 1.91], "Al3": [0.37, 4.8, 1.29], "Al4": [4.64, 6.06, 7.25], "Al5": [0.9, 2.07, 6.9], "Al6": [4.63, 9.27, 8.98], "Al7": [7.12, 8.75, 8.77], "Al8": [1.11, 8.43, 4.56], "Al9": [6.62, 0.71, 7.56], "Al10": [6.3, 3.85, 6.67], "Al11": [0.59, 6.85, 8.9], "Al12": [0.05, 7.91, 0.75], "Al13": [3.4, 9.08, 6.55], "Al14": [-0.31, 6.62, 5.74], "Al15": [2.68, 6.53, 0.57], "Al16": [4.84, 7.39, 2.57], "Al17": [1.22, 1.0, 9.64], "Al18": [4.71, 1.25, 10.15], "Al19": [0.21, 3.63, 4.38], "Al20": [6.1, 2.86, 4.04], "Al21": [9.0, 5.83, 9.9], "Al22": [4.12, 9.52, 1.2], "Al23": [1.09, 2.27, 1.63], "Al24": [0.47, 10.27, 6.88], "Al25": [3.29, 3.5, 5.77], "Al26": [4.14, 1.19, 2.29], "Al27": [9.71, 8.65, 3.17], "Al28": [2.98, 5.96, 4.7], "O29": [5.08, 4.39, 8.02], "O30": [6.64, 10.28, 4.28], "O31": [3.37, 5.22, 1.55], "O32": [9.57, 10.31, 3.63], "O33": [1.33, 3.64, 0.29], "O34": [3.64, 7.84, 1.3], "O35": [0.73, 3.86, 2.71], "O36": [11.27, 4.82, 8.83], "O37": [3.42, 10.2, 7.92], "O38": [9.53, 7.81, 12.54], "O39": [-0.74, 7.38, 10.05], "O40": [7.59, 7.9, 7.38], "O41": [7.44, 3.87, 5.0], "O42": [5.1, 1.23, 8.37], "O43": [0.92, 9.38, 3.14], "O44": [0.21, 7.14, 7.27], "O45": [4.15, 7.03, 4.07], "O46": [3.03, 1.08, 9.53], "O47": [4.92, 1.11, 3.83], "O48": [6.05, 10.01, 8.21], "O49": [10.23, 1.93, 3.92], "O50": [1.41, 6.71, 4.77], "O51": [5.23, 3.67, 2.74], "O52": [3.39, 5.31, 6.29], "O53": [10.36, 1.86, 0.96], "O54": [8.44, 0.55, 7.99], "O55": [6.32, 5.76, 6.58], "O56": [4.77, 2.99, 10.34], "O57": [8.71, 6.09, 5.76], "O58": [4.83, 5.66, 10.19], "O59": [2.82, 4.45, 9.2], "O60": [7.4, 10.8, 1.78], "O61": [1.57, 0.4, 7.8], "O62": [1.4, 3.33, 5.67], "O63": [1.69, 9.21, 6.05], "O64": [8.33, 5.56, 3.1], "O65": [8.27, 5.51, 8.35], "O66": [9.5, 4.51, 11.1], "O67": [4.2, 7.79, 7.51], "O68": [3.07, 4.32, 4.02], "O69": [7.25, 2.01, 3.01], "O70": [2.05, 7.24, 9.79], "O71": [1.07, 2.61, 8.75], "O72": [1.05, 0.82, 2.86], "O73": [1.0, 6.44, 1.28], "O74": [7.39, 2.65, 7.45], "O75": [6.27, 0.85, 5.9], "O76": [1.58, 0.84, 0.61], "O77": [9.24, 2.78, 9.27], "O78": [4.27, 9.83, 5.28], "O79": [5.08, 3.29, 5.51], "O80": [5.79, 8.08, 9.75], "O81": [0.28, 11.6, 5.72], "O82": [7.87, 8.38, 2.93], "O83": [10.21, 4.68, 4.69], "O84": [-0.73, 11.54, 9.81], "O85": [3.08, 2.0, 6.83], "O86": [10.14, 2.19, 6.81], "O87": [8.45, 9.37, 9.63], "O88": [7.81, 2.2, 0.4], "O89": [6.2, 6.7, 1.74], "O90": [7.98, 6.28, 0.12], "O91": [10.38, 7.8, 4.56], "O92": [9.98, 9.68, 7.44], "O93": [5.42, 9.14, 2.36], "O94": [0.95, 9.41, 0.73], "O95": [3.01, 2.53, 2.1], "O96": [3.02, 10.62, 2.09], "O97": [5.51, 1.0, 1.14], "O98": [4.38, 10.29, 10.47], "Si99": [3.69, 4.0, 2.53], "Si100": [7.77, 6.37, 7.09], "Si101": [7.14, 1.33, 1.6], "Si102": [8.93, 2.17, 7.82], "Si103": [6.91, 9.68, 2.84], "Si104": [8.55, 4.94, 4.53], "Si105": [4.4, 4.27, 9.52], "Si106": [9.3, 10.37, 8.72], "Si107": [1.29, 10.52, 1.91], "Si108": [3.41, 0.83, 7.93], "Si109": [1.3, 4.02, 9.49], "Si110": [9.34, 2.64, 0.05], "Si111": [5.34, 10.96, 4.97], "Si112": [10.85, 0.48, 3.82], "K113": [6.64, 1.07, 10.33]}}, "gap_in_hse06_ev": 5.68, "gap_in_r2scan_ev": 4.56, "levels": [{"charges": "+1/0", "above_valence_edge_in_hse06_ev": 5.32, "below_conduction_edge_in_hse06_ev": 0.36, "above_valence_edge_in_r2scan_ev": 4.41, "notes_on_hse06": ["Here a carrier lies mainly on the film's atoms beyond the defect's first neighbours at charge 0, in a trap that the film has anyway or that the defect made."]}], "gained_by_the_glass_itself_in_hse06_ev": 0.03, "gained_by_the_glass_itself_in_r2scan_ev": 0.04, "states_in_hse06": [{"charge": "+1", "unpaired_electrons": 0, "lowest_of_the_charges_tried_at_fermi_levels": "below 5.32 eV", "formation_energy_in_r2scan_ev": -4.25, "correction_included_in_hse06_ev": 0.52, "bonds_of_the_added_K": "O at 2.46, O at 2.50, O at 2.55, O at 2.55, O at 2.72, O at 2.82, O at 2.95, O at 2.98 Å", "unpaired_electrons_tried_in_either_method": [0], "starts": {"HSE06": 1, "r²SCAN": 7}, "largest_force_ev_per_angstrom": 0.009, "relaxed_positions_of_atoms_that_moved_over_0.15_angstrom": {"Al1": [5.98, 6.69, 10.66], "Al4": [4.63, 6.05, 7.5], "Al27": [9.52, 8.52, 3.32], "O29": [4.91, 4.05, 7.86], "O43": [1.25, 9.38, 3.23], "O55": [6.29, 5.67, 6.76], "O58": [5.0, 5.73, 9.57], "O60": [7.28, 10.77, 1.87], "O82": [7.74, 8.32, 2.98], "O89": [6.1, 6.64, 1.6], "O94": [0.83, 9.4, 0.84], "Si103": [6.78, 9.63, 2.91], "Si105": [4.41, 4.19, 9.38], "Si106": [9.33, 10.39, 8.54], "K113": [9.54, -0.39, 11.41]}}, {"charge": "0", "unpaired_electrons": 1, "carriers": "some trapped elsewhere in the film", "lowest_of_the_charges_tried_at_fermi_levels": "above 5.32 eV", "formation_energy_in_r2scan_ev": 0.16, "bonds_of_the_added_K": "O at 2.46, O at 2.48, O at 2.54, O at 2.54, O at 2.75, O at 2.80, O at 2.92, O at 2.98 Å", "atoms_with_most_spin": [{"atom": "Al13", "spin": 0.28, "from_the_added_atom_angstrom": 7.5, "bonds": "O at 1.72, O at 1.81, O at 1.84, O at 1.89 Å"}, {"atom": "Al8", "spin": 0.15, "from_the_added_atom_angstrom": 5.1, "bonds": "O at 1.72, O at 1.79, O at 1.80, O at 1.85 Å"}, {"atom": "Al28", "spin": 0.15, "from_the_added_atom_angstrom": 7.5, "bonds": "O at 1.71, O at 1.77, O at 1.78, O at 1.86 Å"}], "unpaired_electrons_tried_in_either_method": [1], "starts": {"HSE06": 3, "r²SCAN": 15}, "largest_force_ev_per_angstrom": 0.04, "relaxed_positions_of_atoms_that_moved_over_0.15_angstrom": {"Al1": [6.05, 6.69, 10.62], "Al4": [4.63, 6.06, 7.52], "Al8": [1.26, 8.36, 4.63], "Al13": [3.35, 8.93, 6.49], "Al16": [4.84, 7.28, 2.44], "Al27": [9.61, 8.53, 3.31], "Al28": [3.08, 6.13, 4.82], "O29": [4.92, 4.04, 7.88], "O36": [11.24, 4.84, 8.98], "O43": [1.16, 9.36, 3.23], "O44": [0.17, 6.99, 7.29], "O45": [4.39, 6.79, 3.96], "O55": [6.29, 5.68, 6.8], "O58": [5.03, 5.71, 9.61], "O63": [1.58, 9.2, 6.17], "O67": [4.24, 7.83, 7.68], "O89": [6.18, 6.64, 1.54], "Si105": [4.42, 4.18, 9.39], "Si106": [9.29, 10.44, 8.58], "K113": [9.57, -0.4, 11.45]}}], "notes_on_the_results": {"warnings": ["HSE06 often shares a hole between two O in silica, as at five of our six sites of Al there, where spin resonance finds it on one."]}}